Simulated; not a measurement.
{"formula": "InVO4", "space_group": "C2/m", "property": "refractive index and optical absorption", "method": {"name": "r²SCAN by independent particles, moved to HSE06's gap, without excitons, local fields, phonons or spin–orbit coupling", "program": "dft", "known_error": "In our tests on 54 crystals with direct gaps over 1.2 eV, it missed the refractive index measured below the gap by 3% on average, while Abbe numbers were about a quarter too high, and absorption near the edge was often only half the measured."}, "notes": ["The onsets share the error of HSE06's gap. In our tests on 25 oxides of early transition metals to which it gave 2 to 4 eV, HSE06 missed the measured gap, mostly an edge of absorption, by 0.4 eV on average, and was usually too wide.", "Coordinates of k are in the reciprocal axes of the conventional cell.", "The remaining notes are on the crystal's structure and ground state.", "A crystal with this formula and space group has been made, but this one began from another, predicted structure, and needn't have the same arrangement of atoms.", "In our tests on thirteen oxides of pentavalent V, the gap in r²SCAN was from 13% narrower than the measured one to 30% wider, and more often wider."], "values": {"refractive_index_at_long_wavelengths": 2.2, "electronic_permittivity": 4.84, "refractive_index_at_589_nm": 2.31, "refractive_index_at_589_nm_by_polarisation": {"at 25° from c": 2.14, "at 42° from a": 2.32, "along b": 2.47}, "birefringence_at_long_wavelengths": 0.239, "birefringence_at_589_nm": 0.333, "abbe_number": 13, "onset_of_direct_absorption_at_1_per_μm_eV": 3.64, "onset_above_band_gap_eV": 0.22, "onset_of_direct_absorption_at_10_per_μm_eV": 3.75, "direct_absorption_at_589_nm_per_μm": 0, "efficiency_of_an_ideal_solar_cell_0.5_μm_thick_by_direct_absorption_percent": 0.7}, "structure": {"cell": {"a": 12.863, "b": 3.71, "c": 6.873, "beta": 106.64}, "sites": [["In", "4i", 0.1948, 0, 0.2923], ["V", "4i", 0.0944, 0, 0.7224], ["O", "4i", 0.0439, 0, 0.3523], ["O", "4i", 0.1299, 0, -0.0266], ["O", "4i", 0.2397, 0, 0.6473], ["O", "4i", 0.3824, 0, 0.3101]], "relaxed_in": "r²SCAN", "starting_structure": "a guess, made by putting other elements into a known structure and scaling its cell"}, "ground_state": {"method": "r²SCAN", "program": "dft", "energy_above_hull_meV_per_atom": 112, "magnetic_order": "none"}, "notes_on_the_results": {"notes": ["Every transition is moved up by 1.11 eV, which makes the least direct gap 3.62 eV, as in HSE06. The band gap in HSE06 is 3.42 eV, and without phonons nothing is absorbed between the two.", "The transition across r²SCAN's least direct gap, at a point near k = (1.01, 0.36, −0.38), is weak: its Kane energy 2|p|²/m is 0.07 eV, as a mean over polarisations. No transition at that point up to 3.0 eV higher has a mean Kane energy of 1 eV.", "Some polarisation reaches 1 per μm at 3.62 eV, and at 3.83 eV all of them do, a spread of 0.20 eV. The first polarisation lies along a and the last perpendicular to the ab plane, 88° apart.", "Up to 11 eV, the mean ε₂, smoothed, has peaks of 6.6 at 4.5 eV and 7.3 at 7.2 eV.", "The remaining notes are on the crystal's structure and ground state.", "The crystal lies 112 meV per atom above another structure of this formula, a measured one (COD 2106117) in space group Cmcm."]}, "run_times": {"this_property": ["HSE06 single point with band energies (12 atoms, 72 k-points, bands at 8 k-points): 24 s on 16 vCPUs (AMD EPYC).", "r²SCAN single point with independent-particle optics, 2 runs (12 atoms, 108 k-points): 16 s (1 k-point for the optics, 29 empty bands) and 7.7 min (45 empty bands) on 4 vCPUs (AMD EPYC).", "Together these used 38 vCPU-minutes."]}}